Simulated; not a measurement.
{"formula": "AuOCl", "space_group": "R-3", "property": "effective masses", "method": {"name": "r²SCAN without spin–orbit coupling or phonons, as the bare bands' conductivity masses, averaged over each edge's carriers at 300 K", "program": "The DFT code and BoltzTraP2 26.3.1"}, "notes": ["A carrier's mass is the harmonic mean over directions.", "The distance to the next band is the least at one k-point, among the states within 0.1 eV of the edge.", "Spin–orbit coupling on its heavy atoms can change the masses markedly.", "Coordinates of k are in the reciprocal axes of the conventional cell.", "The remaining notes are on the crystal's structure and ground state.", "In our tests on compounds of Rh, Ir, Pd, Pt or Au with oxygen or a halogen, the gap in r²SCAN was typically 30 to 50% narrower than HSE06's, which may itself be too wide."], "caution": "Some of these results are doubtful; see the notes after them.", "values": {"electron_mass_mₑ": 1.2, "electron_masses_by_direction_mₑ": {"in the ab plane": 1.6, "along c": 0.79}, "electron_density_of_states_mass_mₑ": 1.9, "effective_density_of_conduction_states_at_300_K_per_cm3": 6.6e+19, "conduction_bottom_at": "near k = (0, 1, 0.06)", "distance_to_the_next_conduction_band_eV": 0.45, "hole_mass_mₑ": 8.3, "hole_masses_by_direction_mₑ": {"in the ab plane": 8.9, "along c": 7.4}, "hole_density_of_states_mass_mₑ": 16, "effective_density_of_valence_states_at_300_K_per_cm3": 1.7e+21, "valence_top_at": "near k = (0.38, −0.3, 0.4)", "distance_to_the_next_valence_band_eV": 0.0}, "structure": {"cell": {"a": 13.684, "c": 6.468}, "sites": [["Au", "18f", 0.0588, 0.4698, 0.1733], ["O", "18f", 0.0118, 0.5857, 0.1165], ["Cl", "18f", 0.0681, 0.1822, 0.8009]], "relaxed_in": "r²SCAN", "starting_structure": "a measured one from the Crystallography Open Database"}, "ground_state": {"method": "r²SCAN", "program": "dft", "energy_above_hull_meV_per_atom": 0, "magnetic_order": "none"}, "notes_on_the_results": {"notes": ["HSE06 puts the valence top at zone-boundary point k = (0.5, 0, 0.5), so the holes' masses may differ from these.", "The gap of these bands, 1.30 eV, is well under HSE06's with spin–orbit coupling, 2.41, so their edges may be other states than the real ones, or have other shapes."], "on_the_method": {"known_error": "We have no test on bands as narrow as its holes', whose masses depend strongly on the functional, and whose real carriers often hop as small polarons."}}, "run_times": {"this_property": ["r²SCAN single point with band energies, 2 runs (18 atoms, 32 k-points): 14 s (bands at 1 k-point) and 17 s (bands at 28 k-points) on 4 vCPUs (AMD EPYC).", "r²SCAN single point with band energies, 4 runs (18 atoms, 32 k-points): from 18 s (bands at 204 k-points) to 34 s (bands at 255 k-points) on 16 vCPUs (AMD EPYC), summing to 1.8 min.", "BoltzTraP2, band interpolation and Boltzmann transport (18 atoms, 10 bands, 447 irreducible k-points): 5 s on 4 vCPUs (AMD EPYC).", "Together these used 31 vCPU-minutes."]}}